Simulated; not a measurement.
{"formula": "Ba3PtIn2", "space_group": "C2/c", "property": "Bader charges", "method": {"name": "r²SCAN, with Bader's analysis of the density", "program": "our DFT code", "known_error": "In our tests on over 100 crystals, our DFT code's and VASP's mean charges of an element differed by 0.01 e in the median, and by about 0.3 e at most, in perchlorates, where our DFT code's match a calculation with all the electrons."}, "notes": ["A Bader charge is not an oxidation state: in a salt it's usually smaller, and in an alloy it also counts how the atoms share the space.", "Our own script averages the atoms' charges, and gives any maximum of the density on a bond between two like atoms of a non-metal or metalloid to those atoms.", "Electrons between the atoms, as in an electride, count as an atom's unless the density has a maximum there.", "The values leave out spin–orbit coupling."], "values": {"mean_charges_e": {"Ba": 1.13, "Pt": -1.62, "In": -0.89}, "mean_basin_volumes_Å3": {"Ba": 33.3, "Pt": 39.8, "In": 42.4}}, "structure": {"cell": {"a": 11.209, "b": 11.531, "c": 7.307, "beta": 108.07}, "sites": [["Ba", "4e", 0, 0.0797, 0.25], ["Ba", "8f", 0.1587, 0.3839, 0.0554], ["Pt", "4e", 0, 0.8019, 0.25], ["In", "8f", 0.1619, 0.3012, 0.5799]], "relaxed_in": "r²SCAN", "starting_structure": "a calculated one from the Alexandria database"}, "ground_state": {"method": "r²SCAN", "program": "our DFT code", "energy_above_hull_meV_per_atom": 65, "magnetic_order": "none"}, "run_times": {"this_property": ["Our DFT code, r²SCAN single point with Bader charges (12 atoms, 245 k-points): 28 s on 16 vCPUs (Intel Xeon)."]}}